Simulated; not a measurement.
{"formula": "Mn3SnC", "space_group": "Pm-3m", "property": "phonon spectrum", "method": {"name": "harmonic phonons by finite displacements in r²SCAN", "program": "The DFT code for the forces and phonopy 4.13 for the interpolation, with our own scripts for the force constants and sums", "known_error": "In our tests on crystals that r²SCAN makes magnetic metals, the highest optical frequency at Γ, without any longitudinal shift, was typically 4% from the measured one and at worst 19% (12 crystals), but it gave a stable ferromagnet (hcp Co) a large imaginary mode in two programs."}, "notes": ["The force constants are from frozen waves at 6 distinct wavevectors, on a superlattice that is at least 11 Å across.", "Its magnetic state has less symmetry than its space group, as has any distortion that comes with it, which can split modes, and where it makes two kinds of one named point, the softer is listed.", "The electrons are smeared by 0.15 eV, which weakens any anomaly that comes from the Fermi surface.", "The sums over the modes are given whether or not the crystal survives to each temperature, and leave out anharmonicity, thermal expansion, the electrons' part and the spins' part.", "The k-points can move a metal's low modes far: in our tests a denser mesh raised one by half in one metal, and made a large imaginary one real in another.", "An instability that the Fermi surface causes between the calculated wavevectors could be missed, as could a weak one to a uniform strain.", "The Debye temperature is that of a Debye spectrum with the same mean frequency, and can lie far from the usual one, which rests on the sound waves.", "The dispersion's lines are in the reciprocal axes of the conventional cell, and run from Γ up to the wave that doubles the primitive cell. A point with * is interpolated, which is least sure for the lowest branches, and can make a real mode imaginary. The moments make some equivalent directions unlike. Each line is only one of those, and its indices don't say which.", "The values leave out spin–orbit coupling.", "The remaining notes are on the crystal's structure and ground state.", "r²SCAN can give a metal moments that are too large, or that the real one lacks, and can choose the wrong order.", "r²SCAN's large moments on Mn made several metals' volumes over 5% too large in our tests."], "caution": "The crystal's structure or ground state is in some doubt; see the notes after the results.", "structure": {"cell": {"a": 4.091}, "sites": [["Mn", "3c", 0, 0.5, 0.5], ["Sn", "1a", 0, 0, 0], ["C", "1b", 0.5, 0.5, 0.5]], "relaxed_in": "r²SCAN", "starting_structure": "a calculated one from the Materials Project"}, "values": {"has_imaginary_modes": false, "highest_frequency_cm-1": 565, "optical_frequencies_at_gamma_cm-1": [140, 140, 151, 156, 156, 164, 233, 233, 239, 549, 549, 555], "frequencies_at_zone_boundary_cm-1": {"X": [100, 102, 103, 113, 119, 160, 173, 174, 179, 207, 220, 258, 540, 547, 555], "M": [105, 110, 118, 124, 151, 162, 168, 175, 188, 206, 211, 303, 539, 551, 565], "R": [111, 111, 115, 115, 117, 156, 207, 207, 219, 230, 230, 339, 422, 556, 556]}, "dispersion_cm-1": {"(ζ, 0, 0)": {"ζ = 0": [0, 0, 0, 140, 140, 151, 156, 156, 164, 233, 233, 239, 549, 549, 555], "ζ = 1/8*": [29, 30, 50, 140, 142, 152, 153, 159, 164, 231, 234, 239, 550, 551, 554], "ζ = 1/4*": [57, 57, 88, 134, 144, 150, 158, 166, 168, 224, 230, 243, 549, 550, 554], "ζ = 3/8*": [82, 83, 108, 121, 131, 157, 168, 170, 176, 214, 224, 253, 543, 548, 555], "ζ = 1/2": [100, 102, 103, 113, 119, 160, 173, 174, 179, 207, 220, 258, 540, 547, 555]}, "(ζ, ζ, 0)": {"ζ = 0": [0, 0, 0, 140, 140, 151, 156, 156, 164, 233, 233, 239, 549, 549, 555], "ζ = 1/8*": [40, 45, 67, 142, 146, 153, 156, 158, 164, 231, 231, 243, 551, 551, 557], "ζ = 1/4*": [76, 78, 108, 143, 147, 150, 158, 167, 183, 219, 225, 261, 551, 557, 559], "ζ = 3/8*": [98, 105, 111, 131, 144, 161, 166, 178, 193, 204, 214, 289, 545, 554, 562], "ζ = 1/2": [105, 110, 118, 124, 151, 162, 168, 175, 188, 206, 211, 303, 539, 551, 565]}, "(ζ, ζ, ζ)": {"ζ = 0": [0, 0, 0, 140, 140, 151, 156, 156, 164, 233, 233, 239, 549, 549, 555], "ζ = 1/8*": [48, 48, 82, 148, 148, 152, 159, 159, 164, 231, 231, 249, 551, 551, 562], "ζ = 1/4": [85, 85, 115, 138, 138, 162, 173, 187, 187, 226, 226, 279, 549, 555, 555], "ζ = 3/8*": [107, 107, 115, 121, 121, 158, 203, 203, 207, 226, 226, 314, 480, 556, 556], "ζ = 1/2": [111, 111, 115, 115, 117, 156, 207, 207, 219, 230, 230, 339, 422, 556, 556]}}, "density_of_states": {"bin_width_cm-1": 40, "percent_of_modes": [0, 3, 18, 21, 16, 16, 4, 3, 0, 0, 0, 0, 1, 16, 3]}, "mean_frequency_cm-1": 241, "mean_frequency_by_element_cm-1": {"Mn": 187, "Sn": 119, "C": 524}, "debye_temperature_of_the_mean_frequency_K": 461, "widest_gap_cm-1": 83, "branch_groups": [{"branches": 12, "range_cm-1": [0, 339], "kinetic_energy_percent": {"Mn": 73, "Sn": 25}}, {"branches": 3, "range_cm-1": [422, 565], "kinetic_energy_percent": {"C": 93}}], "zero_point_energy_meV_per_atom": 44.7, "vibrational_free_energy_meV_per_atom": {"50 K": 44, "100 K": 42, "200 K": 27, "298 K": 3, "600 K": -112, "1000 K": -322}, "vibrational_entropy_J_per_K_mol_atoms": {"50 K": 2.1, "100 K": 8.4, "200 K": 19.6, "298 K": 27.9, "600 K": 44.0, "1000 K": 56.4}, "isochoric_heat_capacity_J_per_K_mol_atoms": {"50 K": 5.3, "100 K": 13.0, "200 K": 19.2, "298 K": 21.7, "600 K": 24.0, "1000 K": 24.6}, "isochoric_specific_heat_at_298_K_J_per_g_K": 0.368, "mean_on_site_force_constant_N_per_m": {"Mn": 132, "Sn": 107, "C": 200}, "rms_displacement_along_one_axis_at_298_K_Å": {"Mn": 0.079, "Sn": 0.076, "C": 0.072}, "rms_displacement_along_one_axis_at_0_K_Å": {"Mn": 0.044, "Sn": 0.036, "C": 0.055}}, "ground_state": {"method": "r²SCAN", "program": "dft", "energy_above_hull_meV_per_atom": 0, "magnetic_order": "antiferromagnetic"}, "notes_on_the_results": {"notes": ["The zone's boundary is listed only where a wave doubles the cell. The softest mode there has 74% of its kinetic energy on Sn and 26% on Mn, and moves the atoms mostly across the wavevector. Sn moves furthest.", "The forces are those of its calculated antiferromagnetic order at 0 K.", "The remaining notes are on the crystal's structure and ground state.", "In its magnetic order, a distortion strains the crystal by up to 2.9%, which is averaged out in the structure that is given."]}, "run_times": {"this_property": ["r²SCAN single point, 30 runs (spin-polarised): from 18 s (10 atoms, 784 k-points) to 2.9 min (20 atoms, 392 k-points) on 16 vCPUs (AMD EPYC), summing to 43 min.", "phonopy, phonon spectrum and thermal properties from given force constants (5 atoms): 2 s on 4 vCPUs (Intel Xeon).", "phonopy, phonon density of states from given force constants (5 atoms): 2 s on 4 vCPUs (Intel Xeon).", "phonopy, phonon dispersion from given force constants (5 atoms): 2 s on 4 vCPUs (Intel Xeon).", "Together these used 11 vCPU-hours."]}}